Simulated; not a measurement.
{"formula": "RhPdAl", "space_group": "I4mm", "property": "Bader charges", "method": {"name": "r²SCAN, with Bader's analysis of the density", "program": "our DFT code", "known_error": "In our tests on over 100 crystals, our DFT code's and VASP's mean charges of an element differed by 0.01 e in the median, and by about 0.3 e at most, in perchlorates, where our DFT code's match a calculation with all the electrons."}, "notes": ["A Bader charge is not an oxidation state: in a salt it's usually smaller, and in an alloy it also counts how the atoms share the space.", "Our own script averages the atoms' charges, and gives any maximum of the density on a bond between two like atoms of a non-metal or metalloid to those atoms.", "Electrons between the atoms, as in an electride, count as an atom's unless the density has a maximum there."], "structure": {"cell": {"a": 2.887, "c": 10.035}, "sites": [["Rh", "2a", 0, 0, 0], ["Pd", "2a", 0, 0, 0.303], ["Al", "2a", 0, 0, 0.6441]], "relaxed_in": "r²SCAN", "starting_structure": "a calculated one from the Alexandria database"}, "values": {"mean_charges_e": {"Rh": -1.22, "Pd": -0.87, "Al": 2.09}, "mean_basin_volumes_Å3": {"Rh": 18.8, "Pd": 18.0, "Al": 5.0}}, "ground_state": {"method": "r²SCAN", "program": "our DFT code", "energy_above_hull_meV_per_atom": 84, "magnetic_order": "none"}, "run_times": {"this_property": ["Our DFT code, r²SCAN single point with Bader charges (3 atoms, 6,561 k-points): 18 s on 4 vCPUs (Intel Xeon)."]}}